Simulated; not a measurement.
{"formula": "Mg2MnCr3S8", "space_group": "R-3m", "property": "lattice thermal conductivity", "of": {"temperature_K": 300}, "method": {"name": "the phonons' Boltzmann equation with three-phonon, four-phonon and isotope scattering but none by electrons or spins, and wave-like tunnelling between branches, on forces from r²SCAN", "program": "The DFT code, phono3py 4.13 and FourPhonon 1.3, with our own scripts for the force constants", "known_error": "In our test on six metals, against the lattice's part in published calculations that have the electrons' scattering, three came within 15% and three were about 2 to 4 times too high, and four carbides and nitrides that we checked for their high values were 4 to 9 times too high."}, "notes": ["The crystal is taken as perfectly ordered, and any mixing of its elements on one kind of site, as in a solid solution, would usually lower the conductivity, and greatly if their masses differ widely.", "The conductivity is a mean over directions, for the perfect lattice as it is at 0 K, whether or not that survives to this temperature.", "The force constants were fitted to the forces in 86 randomly displaced supercells, without the long-range forces of Born charges, which need a gap.", "The forces are those of the ferromagnetic state that was calculated, at 0 K. Heat that the spins carry is left out, and so is their scattering of phonons. That scattering would lower the lattice's part, above all where the spins are disordered.", "In r²SCAN the crystal has no gap, or one of under 0.1 eV. Heat that electrons carry, which is most of a good metal's, is left out, and so is their scattering of phonons. In our test, InAs, InSb and black phosphorus, whose calculated gaps are under 0.1 eV, came within 13% of their measured conductivities. Cu, TiC and θ-TaN came within 15% of the lattice's part in published calculations that have that scattering, but W was 4 times as high. Al was about 2 to 3.5 times as high as published even without it. TiN, HfN, TaC and NbC, which were checked for their high values, were 4 to 9 times as high as published lattice parts.", "The strongest bonds set the cubic forces' share, which says little of a loosely held atom.", "The carriers' medians are weighted by the heat that each mode carries, and that of the free path needn't be the product of the other two. These medians follow whichever modes still carry the heat, so more scattering can raise them.", "Branches are counted from the lowest at each wavevector.", "The phonons' mesh has 729 wavevectors, and a listed mode's share of the heat is that of all its equivalent wavevectors together. The modes nearest Γ also stand for the longer waves that the mesh misses, so their shares, and those of the lowest frequencies, depend on the mesh.", "Tunnelling between branches is in the conductivity, and is left out of the shares of the heat and of the medians.", "An element's sites are numbered in the order in which the structure lists them.", "The heat capacity and the diffusivity too are the vibrations' alone.", "The supercells' electrons are smeared by 0.2 eV, which weakens any anomaly that comes from the Fermi surface.", "Wavevectors q are in the reciprocal axes of the conventional cell.", "The remaining notes are on the crystal's structure and ground state.", "Without a U, r²SCAN can turn an insulating sulfide or selenide with moments into a metal, as r²SCAN did GaV₄S₈ in our tests, though most such metals had no gap in HSE06 either.", "r²SCAN can give a metal moments that are too large, or that the real one lacks, and can choose the wrong order."], "caution": "The crystal's structure or ground state is in some doubt; see the notes after the results.", "structure": {"cell": {"a": 7.218, "c": 17.668}, "sites": [["Mg", "6c", 0, 0, 0.3758], ["Mn", "3a", 0, 0, 0], ["Cr", "9d", 0.5, 0, 0.5], ["S", "6c", 0, 0, 0.2378], ["S", "18h", 0.1513, 0.8487, 0.0893]], "relaxed_in": "r²SCAN", "starting_structure": "a calculated one from the Materials Project"}, "values": {"conductivity_W_per_m_K": 8.8, "conductivity_by_axis_W_per_m_K": {"a": 9.7, "b": 9.7, "c": 7.0}, "isotopically_pure_conductivity_W_per_m_K": 8.9, "conductivity_in_100_nm_grains_W_per_m_K": 4.6, "conductivity_by_axis_within_one_100_nm_grain_W_per_m_K": {"a": 5.0, "b": 5.0, "c": 3.7}, "frequency_below_which_heat_is_carried_in_100_nm_grains_cm-1": {"50%": 75, "90%": 218}, "percent_of_heat_by_the_lowest_three_branches_in_100_nm_grains": 65, "lattice_thermal_diffusivity_mm2_per_s": 4.5, "isochoric_heat_capacity_MJ_per_m3_K": 1.93, "heat_carriers": {"median_free_path_nm": 100, "median_speed_km_per_s": 3.5, "median_lifetime_ps": 24, "percent_of_heat_capacity_that_carries_half_the_heat": 0.55}, "frequency_below_which_heat_is_carried_cm-1": {"50%": 54, "90%": 163}, "percent_of_heat_by_frequency_cm-1": {"0 to 25": 7, "25 to 50": 38, "50 to 75": 25, "75 to 100": 10, "100 to 125": 3, "125 to 150": 5, "150 to 175": 3, "175 to 200": 2, "200 to 225": 1, "over 225": 5}, "percent_of_heat_by_branch": {"1": 18, "2": 37, "3": 26, "4": 1, "5": 1, "6": 3, "7 to 42": 14}, "modes_that_carry_the_most_heat": [{"branch": 3, "at": "q = (1/9, 0, 0)", "equivalent_wavevectors": 6, "frequency_cm-1": 39, "speed_km_per_s": 6.5, "lifetime_ps": 100, "percent_of_heat": 10.9}, {"branch": 2, "at": "q = (1/9, 0, 0)", "equivalent_wavevectors": 6, "frequency_cm-1": 20, "speed_km_per_s": 3.6, "lifetime_ps": 160, "percent_of_heat": 5.3}, {"branch": 2, "at": "q = (1/9, 0, 1/3)", "equivalent_wavevectors": 6, "frequency_cm-1": 31, "speed_km_per_s": 3.7, "lifetime_ps": 120, "percent_of_heat": 4.0}, {"branch": 1, "at": "q = (0, 1/9, 1/3)", "equivalent_wavevectors": 6, "frequency_cm-1": 30, "speed_km_per_s": 3.8, "lifetime_ps": 95, "percent_of_heat": 3.3}, {"branch": 3, "at": "q = (0, 0, 1/3)", "equivalent_wavevectors": 2, "frequency_cm-1": 41, "speed_km_per_s": 6.4, "lifetime_ps": 71, "percent_of_heat": 3.0}, {"branch": 2, "at": "q = (1/9, 1/9, 0)", "equivalent_wavevectors": 6, "frequency_cm-1": 38, "speed_km_per_s": 3.6, "lifetime_ps": 97, "percent_of_heat": 2.6}, {"branch": 3, "at": "q = (1/9, 1/9, 0)", "equivalent_wavevectors": 6, "frequency_cm-1": 65, "speed_km_per_s": 5.8, "lifetime_ps": 30, "percent_of_heat": 2.0}, {"branch": 3, "at": "q = (1/9, 0, 1/3)", "equivalent_wavevectors": 6, "frequency_cm-1": 54, "speed_km_per_s": 5.9, "lifetime_ps": 24, "percent_of_heat": 2.0}], "heat_capacity_weighted_anharmonic_linewidth_percent_of_frequency": 1.1, "cubic_forces_at_classical_thermal_displacements_percent_of_harmonic": 17, "four_phonon_percent_of_heat_carrying_phonons_scattering": 5, "tunnelling_percent_of_conductivity": 3}, "ground_state": {"method": "r²SCAN", "program": "dft", "energy_above_hull_meV_per_atom": 26, "magnetic_order": "ferromagnetic"}, "notes_on_the_results": {"notes": ["The conductivity would be 6% higher without four-phonon scattering, and 1% lower in the relaxation-time approximation.", "Our own correction for the longest sound waves, which phono3py's mesh samples poorly, gives 14% of the conductivity.", "The grains' walls are taken to scatter every phonon. The conductivity in grains includes 0.30 W/(m K) of tunnelling, which was calculated again with the walls' scattering added to the modes' widths. The values by axis within one grain include tunnelling.", "Tunnelling isn't calculated again for the mean values without four-phonon scattering and with one isotope of each element, but is held at 0.30 W/(m K).", "By the fitted force constants, the lowest optical mode at Γ is 122 cm⁻¹, with 40% of its kinetic energy on S (26% on S2 and 14% on S1), 32% on Mn and 29% on Cr; and the lowest mode of the waves that double the cell, at q = (0, 0, 3/2), is 52 cm⁻¹, moving the atoms mostly perpendicular to c, with 54% of its kinetic energy on S (39% on S2 and 15% on S1) and 41% on Cr. A mode can be low because its atoms are heavy, so these shares needn't show which atom is held most loosely.", "A separate calculation of its harmonic spectrum, by frozen waves, found no imaginary mode at its own wavevectors.", "The remaining notes are on the crystal's structure and ground state.", "The Mn ions lie on a symmetry axis and, by a rough count from the net moment, may have their d level partly filled, and no run started from a Jahn–Teller distortion that alternates from ion to ion. So r²SCAN could have missed a gap that needs such a distortion, or an order of the orbitals or charges."]}, "run_times": {"this_property": ["Drawing of randomly displaced supercells: 1 s on 4 vCPUs (AMD EPYC).", "r²SCAN single point, 90 runs (spin-polarised): from 28 s (42 atoms, 24 k-points) to 3.9 min (70 atoms, 40 k-points) on 16 vCPUs (AMD EPYC), summing to 98 min.", "phono3py and FourPhonon, phonon Boltzmann transport with three-phonon scattering and randomly sampled four-phonon processes, after a fit of force constants to given forces (14 atoms, 729 three-phonon q-points): 5.2 min on 16 vCPUs (AMD EPYC).", "Together these used 28 vCPU-hours."]}}